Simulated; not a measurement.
{"formula": "ZrSe2I2", "space_group": "C2/m", "property": "effective masses", "method": {"name": "r²SCAN+rVV10 without spin–orbit coupling or phonons, as the bare bands' conductivity masses, averaged over each edge's carriers at 300 K", "program": "The DFT code and BoltzTraP2 26.3.1", "known_error": "In our tests against HSE06 with spin–orbit coupling, r²SCAN's mean masses were 8% off for the electrons of 12 semiconductors and 13% off for the holes of nine, which were mostly too light."}, "notes": ["The layers lie in the ab plane.", "A carrier's mass is the harmonic mean over directions.", "The distance to the next band is the least at one k-point, among the states within 0.1 eV of the edge.", "Spin–orbit coupling on its heavy atoms can change the masses markedly.", "Coordinates of k are in the reciprocal axes of the conventional cell.", "The remaining notes are on the crystal's structure and ground state.", "The gap in r²SCAN+rVV10 is typically 20 to 30% too narrow, by our tests.", "With spin–orbit coupling a gap in r²SCAN+rVV10 is usually too narrow, so it needn't be nearer the real one than the gap without."], "structure": {"cell": {"a": 7.294, "b": 12.768, "c": 7.494, "beta": 110.71}, "sites": [["Zr", "4g", 0, 0.1361, 0], ["Se", "4i", 0.1232, 0, 0.307], ["Se", "4i", 0.3096, 0, 0.1107], ["I", "8j", 0.237, 0.2043, 0.7556]], "relaxed_in": "r²SCAN+rVV10", "starting_structure": "a calculated one, made by putting other elements into a structure from the Materials Project or the Crystallography Open Database and relaxing it with the learned potential PET-OMat"}, "values": {"electron_mass_mₑ": 1.6, "electron_masses_by_direction_mₑ": {"along b": 1.1, "at 4° from [101]": 1.6, "at 6° from [10−1]": 2.9}, "electron_mass_within_layers_mₑ": 1.5, "electron_density_of_states_mass_mₑ": 2.4, "effective_density_of_conduction_states_at_300_K_per_cm3": 9.1e+19, "conduction_bottom_at": "near k = (0.5, 0, −0.62)", "distance_to_the_next_conduction_band_eV": 0.51, "hole_mass_mₑ": 2.2, "hole_masses_by_direction_mₑ": {"at 9° from the normal to the bc plane": 1.3, "at 9° from c": 2.5, "along b": 5.3}, "hole_mass_within_layers_mₑ": 2.2, "hole_density_of_states_mass_mₑ": 4.0, "effective_density_of_valence_states_at_300_K_per_cm3": 2e+20, "valence_top_at": "near k = (0.37, 0, −0.44)", "distance_to_the_next_valence_band_eV": 0.07}, "ground_state": {"method": "r²SCAN+rVV10", "program": "dft", "energy_above_hull_meV_per_atom": 0, "magnetic_order": "none"}, "run_times": {"this_property": ["r²SCAN+rVV10 single point with band energies, 5 runs (10 atoms, 40 k-points): from 10 s (bands at 55 k-points) to 24 s (bands at 320 k-points) on 16 vCPUs (Intel Xeon), summing to 1.7 min.", "r²SCAN+rVV10 single point with band energies (10 atoms, 40 k-points, bands at 2 k-points): 9 s on 4 vCPUs (Intel Xeon).", "BoltzTraP2, band interpolation and Boltzmann transport (10 atoms, 4 bands, 558 irreducible k-points): 5 s on 4 vCPUs (Intel Xeon).", "Together these used 28 vCPU-minutes."]}}